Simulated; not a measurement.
{"material": "amorphous Zr₄₉Si₃₅Hf₁₆ oxide", "nominal_atomic_percent": {"Hf": 5.33, "O": 66.67, "Si": 11.67, "Zr": 16.33}, "how_its_cells_were_made": "The learned potential PET-MAD-S 1.6 cooled 6 melts of about 100 atoms (starting temperature 3900 to 4300 K) at 86 to 95 K/ps, with its pressure corrected to DFT's, to 45% of their starting temperature, and then to 300 K in a few ps. VASP, in r²SCAN+rVV10 without spin, then relaxed each glass's atoms and volume at 0 K. Springs kept the hot anions from pairing. So fast a quench leaves more disorder than a real glass has, and the composition may really crystallise or unmix.", "cell": "Number 3 of 6. One cell's values scatter about the glass's.", "atoms_in_the_cell": {"Hf": 5, "O": 68, "Si": 12, "Zr": 17}, "structure": {"method": "A learned potential's quench, last relaxed in r²SCAN+rVV10 by our DFT code.", "cubic_cell_side_angstrom": 10.782, "positions_angstrom": {"Hf": [[2.67, 1.62, 4.35], [9.83, 5.45, 1.49], [4.42, 3.97, 2.5], [3.82, 0.69, 7.38], [1.18, 5.28, 9.99]], "O": [[6.05, 6.81, 6.02], [6.74, 7.73, 3.2], [1.67, 3.43, 9.41], [7.84, 5.83, 0.71], [7.71, 4.88, 7.71], [3.57, 7.01, 7.14], [7.94, 1.41, 1.46], [5.48, 8.61, 8.26], [0.16, 2.29, 2.74], [9.57, 3.08, 4.86], [2.56, 1.93, 6.45], [5.37, 1.81, 6.64], [4.74, 0.43, 9.27], [9.39, 2.82, 9.79], [7.15, 10.19, 10.15], [6.74, 1.17, 4.48], [5.67, 5.0, 9.43], [2.84, 7.83, 1.79], [0.77, 4.13, 0.94], [2.62, 2.81, 2.49], [4.06, 3.57, 0.4], [3.16, 9.5, 7.15], [9.9, 5.41, 10.12], [2.22, 0.9, 8.86], [10.09, 5.79, 6.22], [6.89, 9.94, 6.22], [9.97, 7.07, 2.74], [0.24, 2.65, 7.49], [0.71, 8.07, 6.69], [1.4, 1.64, 0.42], [9.58, 0.33, 9.78], [4.93, 5.59, 1.27], [1.28, 5.57, 7.86], [0.22, 4.94, 3.29], [1.17, 0.27, 4.9], [3.97, 2.82, 8.54], [6.62, 3.61, 5.71], [3.85, 0.2, 5.32], [6.31, 3.33, 2.72], [5.8, 7.65, 0.34], [0.39, 8.61, 9.22], [5.45, 5.85, 3.88], [7.09, 3.32, 0.26], [8.88, 3.84, 2.13], [8.68, 10.24, 4.13], [3.18, 5.52, 3.26], [8.25, 8.38, 1.11], [10.76, 9.35, 0.81], [0.27, 10.67, 7.46], [6.98, 2.55, 8.73], [4.46, 2.73, 4.31], [9.14, 8.92, 7.78], [4.54, 1.22, 1.28], [3.97, 4.45, 6.56], [3.87, 8.01, 4.31], [3.14, 5.74, 10.03], [7.9, 7.56, 9.5], [3.37, 8.44, 9.55], [1.23, 3.07, 4.92], [8.76, 0.98, 6.24], [5.02, 9.47, 1.8], [1.13, 8.46, 3.92], [7.93, 5.49, 4.3], [2.91, 10.71, 3.09], [8.11, 7.77, 5.2], [1.79, 6.17, 5.3], [3.05, 10.25, 0.44], [0.88, 6.65, 0.81]], "Si": [[0.75, 6.41, 6.53], [1.23, 2.73, 1.6], [7.76, 0.17, 5.27], [0.03, 3.46, 3.88], [6.84, 6.68, 4.54], [4.49, 5.04, 10.54], [5.81, 2.31, 5.14], [3.86, 8.29, 8.01], [10.75, 9.11, 7.71], [7.36, 7.29, 0.23], [7.56, 2.96, 1.8], [3.88, 10.63, 1.82]], "Zr": [[0.32, 1.63, 9.27], [2.54, 9.4, 5.0], [7.81, 1.41, 10.22], [9.26, 9.19, 10.2], [10.68, 1.37, 6.0], [4.73, 7.37, 2.39], [2.31, 3.62, 7.47], [5.21, 9.53, 10.32], [8.11, 4.47, 9.67], [1.44, 6.75, 3.08], [8.68, 8.48, 3.25], [1.69, 8.61, 0.23], [8.55, 4.55, 5.85], [7.27, 8.26, 7.12], [3.43, 1.73, 10.32], [5.75, 3.69, 7.7], [3.96, 6.12, 5.37]]}}, "density": {"method": "The volume that VASP's r²SCAN+rVV10 gave after the learned potential's quench.", "known_error": "It was 4% from the measured density (root mean square) in 45 oxide glasses and dense films.", "g_per_cm3": 5.13}, "thermal_conductivity": {"method": "Calculated by the harmonic theory of Allen and Feldman, in r²SCAN+rVV10 without spin, by our plane-wave PAW DFT code. That relaxed the cell's atoms again at its volume, to 0.003 eV/Å, and found its force constants by perturbation theory, at 500 eV and Γ. They were interpolated to 4×4×4 wavevectors, with the long-ranged forces of the Born charges. A mode's diffusivity sums its couplings to the others by the heat flux, and we gave that sum's delta function a Gaussian's standard deviation of 1.2 meV, which is four spacings of the lower half of the modes. The modes have Bose–Einstein statistics, and the structure is frozen at every temperature. Anharmonicity, the long free paths of sound waves, any electrons' heat and a film's interfaces are left out.", "known_error": "It usually reads low, and it failed its check on films. For about 55 bulk oxide glasses at room temperature, it gave a median 0.8 of the measured value, and 0.65 to 1.1 for eight in ten. About a quarter of those were measured as diffusivities, which we multiplied by our own heat capacities. For 19 oxide and nitride films the median was 0.8 too, but that range was 0.5 to 1.6, and it predicted the changes between one laboratory's films no better than assuming none. In–Zn and In–Ga–Zn oxides read 0.45 to 0.75, and no oxide of Hf or Zr could be checked. Other temperatures are nearly unchecked, and the cold values can be much lower still, as Si₃N₄'s was at 100 K.", "at_300_k_w_per_m_k": 0.795, "along_x_y_and_z_at_300_k_w_per_m_k": [0.829, 0.769, 0.786], "by_temperature_w_per_m_k": {"100 K": 0.368, "150 K": 0.529, "200 K": 0.647, "250 K": 0.732, "300 K": 0.795, "400 K": 0.875, "500 K": 0.922, "600 K": 0.951}}, "dielectric_response": {"method": "Perturbation theory in r²SCAN+rVV10 by our DFT code, on a shifted 2×2×2 mesh, with the ions' part from the harmonic modes at Γ. One soft mode can dominate that part in a cell.", "known_error": "These weren't themselves checked against measurements. In 356 oxide cells both constants were a median 2% above those of a method in VASP, whose static constant erred by about 25% against measured oxides. That one was 1.6 to 1.8 times too high for five of nine films with much La or Zr, and only 0.4 to 0.6 of the four highest measured constants, those of Nb₂O₅, SrTa₂O₆, LaLuO₃ and a bismuth borate.", "electronic_dielectric_constant": 3.83, "static_dielectric_constant": 14.4, "mean_born_charges_e": {"Hf": 4.81, "O": -2.21, "Si": 3.54, "Zr": 4.95}}, "run_times": ["r²SCAN+rVV10 relaxation, perturbation theory with a field and Allen–Feldman sums in our DFT code (102 atoms): 515 s on 16 vCPUs (AMD EPYC)."]}